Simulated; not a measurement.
{"formula": "ZrMo2O8", "space_group": "P-31c", "property": "refractive index and optical absorption", "method": {"name": "r²SCAN+rVV10 by independent particles, moved to HSE06's gap, without excitons, local fields, phonons or spin–orbit coupling", "program": "dft", "known_error": "In our tests on 54 crystals with direct gaps over 1.2 eV, it missed the refractive index measured below the gap by 3% on average, while Abbe numbers were about a quarter too high, and absorption near the edge was often only half the measured."}, "notes": ["Local fields would lower the index and the absorption most for light polarised perpendicular to its layers. In our tests on four layered semiconductors, that index less the one within the layers was 0.2 to 0.6 too high, so a large birefringence may be half the real one, and a small one many times too small or of the wrong sign.", "The onsets share the error of HSE06's gap. In our tests on 35 oxides of early transition metals to which it gave over 4 eV, HSE06's gap was always wider than the measured one, mostly an edge of absorption, by 1.0 eV on average.", "The remaining notes are on the crystal's structure and ground state.", "A real form can lie above another if it is made at high pressure or temperature. DFT can also misrank two forms, as r²SCAN puts rutile above anatase, and hcp Co above bcc.", "In a wide-gap oxide of Ti, V, Nb, Ta, Mo or W, the gap in r²SCAN+rVV10 is typically 0 to 15% below the measured edge of absorption, by our tests."], "caution": "The crystal's structure or ground state is in some doubt; see the notes after the results.", "values": {"refractive_index_at_long_wavelengths": 2.05, "electronic_permittivity": 4.19, "refractive_index_at_589_nm": 2.11, "refractive_index_at_589_nm_by_polarisation": {"across c": 2.09, "along c": 2.14}, "birefringence_at_long_wavelengths": 0.046, "birefringence_at_589_nm": 0.049, "abbe_number": 24, "onset_of_direct_absorption_at_1_per_μm_eV": 4.6, "onset_above_band_gap_eV": 0.11, "onset_of_direct_absorption_at_10_per_μm_eV": 4.98, "direct_absorption_at_589_nm_per_μm": 0, "efficiency_of_an_ideal_solar_cell_0.5_μm_thick_by_direct_absorption_percent": 0.0}, "structure": {"cell": {"a": 10.121, "c": 11.394}, "sites": [["Zr", "2b", 0, 0, 0], ["Zr", "4f", "1/3", "2/3", 0.03], ["Mo", "12i", 0.0168, 0.343, 0.6534], ["O", "12i", 0.0049, 0.1699, 0.1054], ["O", "12i", 0.052, 0.3647, 0.8007], ["O", "12i", 0.1623, 0.4956, 0.1314], ["O", "12i", 0.1611, 0.5001, 0.5723]], "relaxed_in": "r²SCAN+rVV10", "starting_structure": "a calculated one from the Materials Project"}, "ground_state": {"method": "r²SCAN+rVV10", "program": "dft", "energy_above_hull_meV_per_atom": 29, "magnetic_order": "none"}, "notes_on_the_results": {"notes": ["Every transition is moved up by 1.01 eV, which makes the least direct gap 4.58 eV, as in HSE06. The band gap in HSE06 is 4.49 eV, and without phonons nothing is absorbed between the two.", "The transition across r²SCAN+rVV10's least direct gap, at Γ, is weak: its Kane energy 2|p|²/m is 0.61 eV, as a mean over polarisations (0.00 across c and 1.8 along c). Several states lie at each end, and the Kane energy is summed over those at one end. The first transition at that point whose mean Kane energy is 1 eV or more lies 0.57 eV higher.", "Some polarisation reaches 1 per μm at 4.58 eV, and at 4.69 eV all of them do, a spread of 0.11 eV. By axis, it is first reached at 4.69 eV across c and 4.58 eV along c.", "Up to 12 eV, the mean ε₂, smoothed by 0.1 eV, has peaks of 8.9 at 6.0 eV and 4.4 at 7.8 eV.", "The remaining notes are on the crystal's structure and ground state.", "The crystal lies 29 meV per atom above another structure of this formula, a measured one (COD 1540280) in space group C2/c."]}, "run_times": {"this_property": ["HSE06 single point with band energies (66 atoms, 2×2×2 k-mesh, bands at 1 k-point): 39 s on 32 vCPUs (AMD EPYC).", "r²SCAN+rVV10 single point with independent-particle optics, 2 runs (66 atoms, 3×3×3 k-mesh): 70 s (1 k-point for the optics, 207 empty bands) and 24 min (299 empty bands, k·p interpolation between the k-points) on 16 vCPUs (AMD EPYC).", "Together these used 7.1 vCPU-hours."]}}